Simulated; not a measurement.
{"material": "amorphous SiO₂/largely crystalline HfO₂ with an oxide layer of 75% Sm and 25% Ti", "family": "dipole layers between amorphous silica and largely crystalline hafnia", "design": {"dopant": "Ti", "codopant": "Sm", "share": 75}, "added_cations_1e14_per_cm2": {"Sm": 5.44, "Ti": 1.81}, "method": "Learned potentials made this structure. NEP89 quenched the two films, and PET-MAD relaxed them, and then, with every mass set to 25 u, melted the middle of the stack at 5000 K, held it at 3200 K for 4.5 ps, cooled it to 1400 K in 9 ps and then to 100 K, and relaxed it. r²SCAN in our DFT code at 500 eV (PAW, Γ point, dipole correction) then relaxed it for up to 12 steps, towards 0.12 eV/Å. Atoms tagged 0 stayed where the potentials put them, and those tagged 2 moved as one body. The undoped stacks' and crystalline oxides' values were calculated beforehand in our DFT code, with the same PAW files. A threshold shift is the vacuum step of a blank, which is the same stack with a layer of HfO₂, less this stack's. The learned potential is poor for open 4f shells, so it melted Y in place of Sm, and only the DFT relaxation tells the two apart. There Sm is trivalent, with its 4f electrons held in the core, so their levels are left out of the gap.", "check_against_measurements": "This method missed its check: for six elements, differences between mean shifts were 0.32 V off, where 0.25 was allowed and predicting no change gives 0.44. That supports a large change's direction, and not its size. The other quantities are unchecked. No measured shift was compared for Sm. Measured with Ti alone, in other stacks: about +0.25 V for 1 nm of its oxide (Maeng et al., Applied Physics Letters 96, 082905, 2010).", "limits": "There is no silicon channel, gate metal or fixed charge, and the layer was put at the interface by hand. The potentials have no explicit long-range electrostatics. PET-MAD's energies favour large dipoles more than r²SCAN's do, so it probably exaggerates differences between layers. The slab's free faces can set its gap. The melt's height is fixed by an assumed volume for each oxide, which the added thickness mostly repeats.", "note": "This is one small glass. Its step scatters from glass to glass by 0.6 to 1.2 V, depending on the layer, so only the mean of many is a prediction. A state's shares are as our DFT code divides it among the atoms, and another division would give other shares.", "caution": "Some of these results are doubtful; see the notes after them.", "zero_of_the_shifts": "The blank only adds HfO₂ to HfO₂, which should shift nothing, yet its vacuum step lies 0.26 ± 0.05 V from that of the stack with no layer, for an unknown cause. So the zero of these shifts is unsure by about that much, and those from the blank were mostly more negative than the measured ones.", "threshold_shift_of_all_cells_V": {"mean": -0.375, "standard_error": 0.073, "cells": 128, "mean_from_the_stack_with_no_layer": -0.11}, "r2SCAN": {"vacuum_step_hafnia_less_silica_eV": -0.047, "slab_gap_eV": 3.466, "highest_filled_state_shares": {"O": 0.95, "Si": 0.0, "Hf": 0.04, "Ti": 0.0, "Sm": 0.0}, "lowest_empty_state_shares": {"O": 0.22, "Si": 0.01, "Hf": 0.02, "Ti": 0.73, "Sm": 0.02}, "threshold_shift_V": -1.58, "largest_force_left_eV_per_angstrom": 0.238, "dopants": {"Sm": {"effective_coordination_number": 5.51, "oxygen_bond_angstrom": 2.318, "share_of_its_oxygens_on_Si": 0.08, "share_of_its_oxygens_on_Hf": 0.8}, "Ti": {"effective_coordination_number": 3.87, "oxygen_bond_angstrom": 1.82, "share_of_its_oxygens_on_Si": 0.25, "share_of_its_oxygens_on_Hf": 0.62}}, "Si_O_Si_bridges": 47, "oxygens_on_one_Si": 3, "O_O_bonds": 0}, "structure_from_the_learned_potentials": {"cell_angstrom": [10.5, 10.5, 30.0], "elements": "O O O Si O Si Si Si O O O O O O Si O Si Si O O O O O O Si O Si O O Si Si Si O Si O O O Si Si O O O O O O O O Si O O O Si O Si O O O O O O Si O Si O Si O Si O Si O Si O O O O O O O Hf O O O O O O Hf Hf Hf O Hf O Hf O O Hf O O O O O O O O O O Hf O O Hf O O O O Hf O Hf Hf O O O O Hf O Hf O O Hf O O O Hf Hf O O Hf Hf Hf Hf O Hf Hf O O Hf Ti O O Ti O Sm O O O Sm O Sm O Sm Sm O O O O Sm O", "tags": "101000111111111001111000110001010101111100111011101011100000001001110000112112112122122211111222121211211222112211112222212112211111212222212221111111111111111111111", "positions_angstrom": [[5.727, 7.877, 11.774], [4.009, 0.845, 6.096], [0.656, 3.74, 13.19], [4.506, 9.771, 6.211], [3.148, 3.468, 6.564], [2.521, 4.906, 7.16], [3.438, 4.949, 10.122], [9.06, 2.977, 9.588], [5.343, 10.453, 12.708], [10.134, 5.954, 11.205], [0.937, 1.31, 12.257], [10.161, 9.385, 13.101], [2.251, 5.637, 10.97], [8.597, 7.326, 12.763], [5.122, 1.61, 12.715], [4.399, 2.02, 8.456], [7.486, 9.611, 6.402], [3.988, 1.983, 10.04], [10.127, 0.576, 16.551], [2.912, 0.805, 10.46], [7.665, 9.719, 12.207], [7.993, 0.663, 6.261], [10.472, 0.589, 6.646], [8.596, 8.468, 5.988], [6.127, 9.472, 11.712], [7.451, 6.213, 10.657], [9.773, 7.464, 6.544], [3.448, 8.718, 5.5], [9.188, 4.302, 8.674], [2.441, 0.757, 12.021], [3.411, 1.947, 7.159], [8.608, 6.027, 11.785], [0.634, 7.739, 5.655], [0.085, 2.646, 12.153], [2.069, 1.305, 7.817], [2.316, 9.745, 12.571], [1.458, 9.018, 14.976], [8.974, 8.8, 12.162], [1.099, 6.698, 11.273], [7.805, 2.988, 10.606], [2.666, 6.396, 6.452], [0.243, 10.16, 9.041], [9.325, 8.653, 10.583], [3.235, 3.384, 10.38], [9.097, 2.309, 12.864], [9.349, 5.873, 6.471], [5.913, 9.838, 10.141], [1.227, 8.865, 13.408], [1.22, 7.855, 10.139], [8.902, 1.745, 8.54], [5.23, 1.876, 11.039], [9.834, 4.478, 7.185], [4.853, 5.519, 10.704], [7.784, 3.155, 12.22], [10.356, 2.972, 10.59], [1.863, 9.152, 7.34], [10.144, 7.732, 8.121], [6.03, 9.548, 5.63], [9.42, 3.087, 6.38], [0.948, 4.583, 7.334], [9.185, 1.55, 6.939], [3.348, 5.159, 8.517], [5.911, 6.735, 10.599], [7.209, 9.273, 7.965], [2.166, 7.961, 6.226], [5.076, 1.683, 14.522], [10.472, 8.611, 9.44], [8.19, 4.687, 12.587], [1.078, 0.036, 7.701], [4.611, 9.432, 7.809], [5.838, 8.989, 8.763], [5.655, 7.423, 9.152], [8.566, 4.372, 15.671], [4.913, 3.928, 17.004], [1.697, 4.276, 24.448], [4.876, 0.982, 16.97], [0.559, 7.77, 20.744], [4.136, 0.767, 24.498], [9.906, 5.604, 16.482], [8.55, 2.679, 18.697], [1.732, 2.529, 22.491], [3.39, 2.485, 18.789], [1.696, 0.776, 24.444], [6.949, 7.77, 24.448], [0.646, 0.728, 20.798], [5.574, 4.27, 22.974], [0.325, 4.272, 22.972], [8.242, 6.019, 24.072], [0.608, 4.354, 20.9], [7.246, 2.454, 20.433], [5.833, 0.78, 20.828], [1.994, 6.021, 20.314], [5.988, 5.8, 18.743], [4.139, 4.269, 24.498], [5.573, 0.768, 22.975], [9.386, 0.772, 24.5], [3.067, 7.806, 20.505], [1.734, 9.52, 22.49], [5.891, 7.71, 20.803], [9.389, 4.271, 24.498], [5.887, 9.601, 18.859], [0.701, 9.425, 18.691], [9.705, 2.523, 22.682], [0.653, 2.657, 18.925], [8.358, 7.59, 20.23], [8.24, 9.518, 24.074], [9.71, 9.524, 22.684], [4.457, 2.518, 22.685], [7.229, 9.478, 20.294], [5.964, 2.55, 18.917], [6.984, 6.021, 22.489], [9.708, 6.021, 22.679], [3.072, 4.258, 20.616], [3.837, 2.676, 15.835], [8.577, 9.456, 18.525], [9.859, 4.178, 19.345], [8.239, 2.52, 24.075], [4.458, 9.518, 22.682], [6.985, 9.515, 22.491], [6.948, 4.273, 24.445], [1.698, 7.769, 24.442], [4.622, 0.785, 19.088], [1.735, 6.017, 22.486], [9.92, 7.817, 18.99], [0.484, 5.943, 18.743], [4.459, 6.018, 22.682], [0.323, 0.774, 22.975], [8.354, 4.296, 20.686], [3.167, 0.713, 20.578], [5.778, 4.278, 20.835], [1.999, 9.539, 20.332], [2.039, 2.472, 20.38], [9.39, 7.769, 24.495], [8.314, 0.716, 20.506], [0.326, 7.77, 22.97], [5.577, 7.768, 22.975], [2.99, 6.018, 24.07], [2.988, 2.52, 24.073], [4.138, 7.768, 24.499], [7.114, 5.945, 20.392], [2.99, 9.517, 24.072], [6.982, 2.519, 22.492], [6.946, 0.769, 24.445], [4.486, 4.254, 19.089], [6.141, 0.703, 15.719], [3.179, 4.26, 14.804], [9.65, 7.568, 16.921], [1.457, 4.627, 14.625], [3.258, 9.692, 18.502], [1.804, 10.212, 16.707], [6.489, 2.608, 12.94], [2.246, 1.607, 15.98], [6.759, 9.556, 15.592], [7.109, 3.793, 17.257], [0.684, 6.172, 15.028], [9.843, 0.834, 18.954], [3.321, 5.917, 18.736], [4.589, 7.748, 18.971], [8.752, 9.403, 16.318], [8.614, 5.318, 18.155], [1.328, 7.376, 12.726], [0.58, 3.892, 16.106], [3.442, 1.748, 12.821], [9.62, 2.405, 15.306], [7.595, 1.764, 16.057]]}, "structure_after_r2SCAN": {"cell_angstrom": [10.5, 10.5, 30.0], "elements": "O O O Si O Si Si Si O O O O O O Si O Si Si O O O O O O Si O Si O O Si Si Si O Si O O O Si Si O O O O O O O O Si O O O Si O Si O O O O O O Si O Si O Si O Si O Si O Si O O O O O O O Hf O O O O O O Hf Hf Hf O Hf O Hf O O Hf O O O O O O O O O O Hf O O Hf O O O O Hf O Hf Hf O O O O Hf O Hf O O Hf O O O Hf Hf O O Hf Hf Hf Hf O Hf Hf O O Hf Ti O O Ti O Sm O O O Sm O Sm O Sm Sm O O O O Sm O", "tags": "101000111111111001111000110001010101111100111011101011100000001001110000112112112122122211111222121211211222112211112222212112211111212222212221111111111111111111111", "positions_angstrom": [[5.714, 7.83, 11.776], [4.009, 0.845, 6.096], [0.593, 3.559, 13.054], [4.506, 9.771, 6.211], [3.148, 3.468, 6.564], [2.521, 4.906, 7.16], [3.396, 4.884, 10.108], [9.027, 2.977, 9.566], [5.356, 10.384, 12.76], [10.027, 5.868, 11.105], [0.876, 1.122, 12.123], [10.208, 9.216, 13.075], [2.113, 5.483, 10.85], [8.558, 7.236, 12.726], [5.088, 1.546, 12.73], [4.399, 2.02, 8.456], [7.486, 9.611, 6.402], [3.976, 1.92, 10.033], [9.84, -0.044, 16.324], [2.921, 0.708, 10.401], [7.673, 9.636, 12.281], [7.993, 0.663, 6.261], [10.472, 0.589, 6.646], [8.596, 8.468, 5.988], [6.141, 9.409, 11.739], [7.366, 6.101, 10.665], [9.773, 7.464, 6.544], [3.448, 8.718, 5.5], [9.188, 4.302, 8.674], [2.396, 0.592, 11.942], [3.411, 1.947, 7.159], [8.542, 5.924, 11.771], [0.634, 7.739, 5.655], [0.039, 2.472, 12.025], [2.069, 1.305, 7.817], [2.294, 9.563, 12.44], [1.664, 8.6, 14.833], [8.976, 8.706, 12.152], [1.005, 6.565, 11.173], [7.771, 3.007, 10.577], [2.666, 6.396, 6.452], [0.243, 10.16, 9.041], [9.274, 8.635, 10.558], [3.235, 3.318, 10.373], [9.052, 2.113, 12.692], [9.349, 5.873, 6.471], [5.942, 9.809, 10.167], [1.267, 8.633, 13.311], [1.164, 7.805, 10.135], [8.902, 1.745, 8.54], [5.195, 1.798, 11.058], [9.834, 4.478, 7.185], [4.759, 5.523, 10.718], [7.768, 3.063, 12.207], [10.362, 2.886, 10.489], [1.863, 9.152, 7.34], [10.144, 7.732, 8.121], [6.03, 9.548, 5.63], [9.42, 3.087, 6.38], [0.948, 4.583, 7.334], [9.185, 1.55, 6.939], [3.348, 5.159, 8.517], [5.859, 6.699, 10.594], [7.209, 9.273, 7.965], [2.166, 7.961, 6.226], [4.979, 1.635, 14.475], [10.447, 8.611, 9.441], [8.185, 4.588, 12.613], [1.078, 0.036, 7.701], [4.611, 9.432, 7.809], [5.838, 8.989, 8.763], [5.655, 7.423, 9.152], [8.604, 3.579, 15.65], [4.414, 3.338, 16.783], [1.252, 3.636, 24.205], [4.054, 0.313, 16.576], [0.116, 7.108, 20.512], [3.691, 0.126, 24.254], [9.706, 5.104, 16.411], [8.06, 2.082, 18.524], [1.287, 1.889, 22.248], [2.895, 1.845, 18.537], [1.251, 0.136, 24.201], [6.504, 7.13, 24.205], [0.225, 0.128, 20.564], [5.129, 3.63, 22.731], [-0.12, 3.632, 22.729], [7.797, 5.379, 23.829], [0.16, 3.735, 20.642], [6.754, 1.831, 20.197], [5.364, 0.15, 20.584], [1.547, 5.388, 20.076], [5.525, 5.13, 18.511], [3.694, 3.628, 24.255], [5.128, 0.128, 22.732], [8.942, 0.131, 24.257], [2.626, 7.149, 20.259], [1.289, 8.88, 22.247], [5.45, 7.091, 20.534], [8.944, 3.63, 24.255], [5.487, 9.054, 18.554], [0.308, 8.789, 18.487], [9.26, 1.883, 22.439], [0.203, 2.114, 18.616], [7.91, 6.968, 20.015], [7.795, 8.878, 23.83], [9.265, 8.884, 22.441], [4.012, 1.878, 22.442], [6.763, 8.863, 20.063], [5.486, 1.883, 18.627], [6.539, 5.381, 22.246], [9.263, 5.381, 22.436], [2.637, 3.625, 20.393], [3.367, 2.391, 15.431], [8.121, 8.833, 18.347], [9.348, 3.577, 19.137], [7.794, 1.88, 23.832], [4.014, 8.877, 22.439], [6.54, 8.875, 22.248], [6.503, 3.632, 24.202], [1.253, 7.129, 24.199], [4.169, 0.179, 18.852], [1.29, 5.377, 22.243], [9.462, 7.248, 18.772], [0.032, 5.341, 18.445], [4.014, 5.378, 22.439], [-0.122, 0.134, 22.732], [7.898, 3.666, 20.513], [2.731, 0.116, 20.355], [5.337, 3.608, 20.578], [1.588, 8.901, 20.126], [1.574, 1.869, 20.133], [8.945, 7.129, 24.252], [7.839, 0.096, 20.32], [-0.119, 7.13, 22.727], [5.132, 7.128, 22.732], [2.545, 5.378, 23.827], [2.544, 1.88, 23.83], [3.694, 7.128, 24.256], [6.684, 5.318, 20.135], [2.545, 8.877, 23.829], [6.537, 1.879, 22.249], [6.501, 0.129, 24.202], [4.033, 3.612, 18.858], [5.532, 0.039, 15.484], [3.049, 4.115, 14.475], [9.115, 6.998, 16.738], [1.314, 4.592, 14.414], [2.86, 9.068, 18.369], [1.647, 9.867, 16.556], [6.463, 2.54, 12.925], [1.682, 1.283, 15.39], [6.084, 8.884, 15.268], [6.731, 3.069, 16.91], [0.24, 5.954, 14.886], [9.401, 0.221, 18.73], [2.82, 5.235, 18.471], [4.158, 7.1, 18.638], [8.146, 8.923, 16.088], [8.132, 4.734, 17.979], [1.296, 7.143, 12.648], [0.732, 3.699, 15.897], [3.364, 1.581, 12.795], [9.992, 1.854, 15.13], [7.057, 0.741, 16.114]]}, "notes_on_the_results": {"known_limit": "Where our DFT code holds a lanthanide's 4f shell in the core, it uses pslibrary's PAW files with an added f projector. That projector was set by agreement with VASP, so a repeat in VASP isn't wholly independent. "}, "run_times": ["melt and quench of 2 cells with the learned potential PET-MAD, 64 runs (165 atoms): 2,816 to 5,030 s each on 4 vCPUs (AMD EPYC, Intel Xeon).", "r²SCAN relaxation in our DFT code, 128 runs (165 atoms): 167 to 1,316 s each on 16 vCPUs (AMD EPYC, Intel Xeon).", "HSE06 single point in our DFT code, 4 runs (165 atoms): 504 to 948 s each on 16 vCPUs (AMD EPYC, Intel Xeon)."]}